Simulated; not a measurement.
{"formula": "BaFeNiAs2", "space_group": "I-4m2", "property": "altermagnetism and spin splitting", "method": {"name": "r²SCAN", "program": "dft", "known_error": "Its classing of a given order agreed with a second analysis for all 137 antiferromagnets in our tests, so it is as sure as the calculated order and structure."}, "notes": ["In the calculated order, spins are opposed in all of the Fe–Fe pairs at 4.05 Å and in none at 5.73 Å. The real crystal's pattern can be another.", "The remaining notes are on the crystal's structure and ground state.", "r²SCAN can give a metal moments that are too large, or that the real one lacks, and can choose the wrong order."], "structure": {"cell": {"a": 4.053, "c": 12.54}, "sites": [["Ba", "2a", 0, 0, 0], ["Fe", "2c", 0, 0.5, 0.25], ["Ni", "2d", 0, 0.5, 0.75], ["As", "4e", 0, 0, 0.3486]], "relaxed_in": "r²SCAN", "starting_structure": "a calculated one from the Open Quantum Materials Database"}, "values": {"is_altermagnet": false, "largest_spin_moment_within_a_sphere_μB": 2.73}, "ground_state": {"method": "r²SCAN", "program": "dft", "energy_above_hull_meV_per_atom": 0, "magnetic_order": "antiferromagnetic"}, "notes_on_the_results": {"notes": ["It isn't an altermagnet, since a translation takes one spin's atoms to the other's, which makes the two spins' bands the same at every k-point. None of the orders that were searched is one."]}}